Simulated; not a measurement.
{"formula": "Sr2NiRuO6", "space_group": "I4/m", "property": "magnetic moments under pressure", "method": {"name": "r²SCAN+U (U = 2.4 eV on Ni), from cells of slightly less and more volume with the shape and atoms relaxed, at 0 K", "program": "dft", "known_error": "In our tests of r²SCAN on three strongly magnetic metals, the net moment's fall with pressure was within 12% of the measured one in two of them, but three times too small in YFe₂, and in 29 crystals whose d ln m/d ln V was 1 or more, another meta-GGA found no magnetic order in half, and typically differed by a factor of two in the rest."}, "notes": ["The remaining notes are on the crystal's structure and ground state.", "r²SCAN+U can choose the wrong magnetic order, or give one to a crystal that really has none."], "caution": "Some of these results are doubtful; see the notes after them.", "structure": {"cell": {"a": 5.502, "c": 7.936}, "sites": [["Sr", "4d", 0, 0.5, 0.25], ["Ni", "2a", 0, 0, 0], ["Ru", "2b", 0, 0, 0.5], ["O", "4e", 0, 0, 0.2575], ["O", "8h", 0.2231, 0.2917, 0]], "relaxed_in": "r²SCAN+U (U = 2.4 eV on Ni)", "starting_structure": "a calculated one from the Alexandria database"}, "values": {"log_moment_slope_with_log_volume": 0.01, "hydrostatic_bulk_modulus_GPa": 152}, "ground_state": {"method": "r²SCAN+U", "program": "dft", "energy_above_hull_meV_per_atom": 8, "magnetic_order": "ferromagnetic"}, "notes_on_the_results": {"notes": ["With 2% less and more volume (steps of 0.02 in ln V), and the shape and atoms relaxed, in the same magnetic order, the pressure changes by +3.17 and −2.89 GPa, which is a bulk modulus of 152 GPa. Each 1% of volume changes a by 0.37% and c by 0.27%.", "The integral of the spin density's size, which is 0.41 μB per atom, changes by −0.02% when squeezed and by +0.02% when stretched, so d ln m/d ln V is 0.01. The net moment doesn't change.", "Its elastic constants didn't settle whether the structure is mechanically stable, and these results are for it with its symmetry kept.", "The remaining notes are on the crystal's structure and ground state.", "The Ru ions lie on a symmetry axis and, by a rough count from the net moment, may have their d level partly filled. Uniform strains that split it led to no clearly lower state, but no run started from a Jahn–Teller distortion that alternates from ion to ion. So r²SCAN+U could have missed a gap that needs such a distortion, or an order of the orbitals or charges.", "The crystal comes out as a metal with its U, which suits insulators: a U favours moments, and an order of charges or orbitals that would open a gap can be missed.", "The ground state leaves out spin–orbit coupling, which is strong on Ru, and can change or remove the moments, and with them the order and any gap."]}, "run_times": {"this_property": ["r²SCAN+U relaxation in a fixed cell, 7 runs (10 atoms, 9×9×9 k-mesh, spin-polarised): from 23 s (1 step) to 69 s (4 steps) on 16 vCPUs (Intel Xeon), summing to 4.3 min."]}}